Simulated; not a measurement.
{"formula": "Y2NiPdGa4", "space_group": "Amm2", "property": "electric field gradients and quadrupole couplings", "method": {"name": "r²SCAN", "program": "our DFT code", "known_error": "In our tests on 74 crystals, 83 quadrupole couplings of various elements lay typically 10% from the measured ones, and within 25% four times in five, though small ones can be far off."}, "notes": ["The gradients are for atoms at rest. Vzz is the tensor's principal value of largest size. A coupling is the size of eQVzz/h, for the isotope's tabulated quadrupole moment Q (Stone, IAEA, INDC(NDS)-0833, 2021). A site's number counts its element's sites in the structure's order.", "The gradient at Pd is what is left of large parts that cancel. In our repeats of gradients over 0.3 × 10²¹ V/m² that passed our other checks, our DFT code's and VASP's sizes differed by over a quarter at 3 of 36 sites of Pd and 12 of 55 of Pt.", "The gradient at Ni is less sure than the known error says. In our repeats of gradients over 0.3 × 10²¹ V/m² that passed our other checks, our DFT code's and VASP's sizes differed by over a quarter at 17 of 48 sites of Ni and 12 of 44 of Ir, against 4% of all others."], "caution": "Some of these results are doubtful; see the notes after them.", "structure": {"cell": {"a": 6.609, "b": 4.26, "c": 10.072}, "sites": [["Y", "2a", 0, 0, 0], ["Y", "2b", 0.5, 0, 0.1603], ["Ni", "2a", 0, 0, 0.2853], ["Pd", "2b", 0.5, 0, 0.8738], ["Ga", "4c", 0.1892, 0, 0.7141], ["Ga", "4c", 0.2974, 0, 0.4426]], "relaxed_in": "r²SCAN", "starting_structure": "a calculated one from the Open Quantum Materials Database"}, "values": {"sites": {"Y1": {"Vzz_1e21_V_per_m2": 3.85, "asymmetry": 0.74}, "Y2": {"Vzz_1e21_V_per_m2": 4.24, "asymmetry": 0.98}, "Ni": {"Vzz_1e21_V_per_m2": 3.0, "asymmetry": 0.66, "isotope": "61Ni", "quadrupole_coupling_size_MHz": 11.8, "highest_NQR_line_MHz": 6.3}, "Pd": {"Vzz_1e21_V_per_m2": 3.98, "asymmetry": 0.74, "isotope": "105Pd", "quadrupole_coupling_size_MHz": 63.5, "highest_NQR_line_MHz": 17.5}, "Ga1": {"Vzz_1e21_V_per_m2": 5.52, "asymmetry": 0.12, "Vzz_axis": "at 85° to its shortest bond (to Ga)", "isotope": "69Ga", "quadrupole_coupling_size_MHz": 22.8, "highest_NQR_line_MHz": 11.4}, "Ga2": {"Vzz_1e21_V_per_m2": 4.94, "asymmetry": 0.14, "Vzz_axis": "along c", "isotope": "69Ga", "quadrupole_coupling_size_MHz": 20.4, "highest_NQR_line_MHz": 10.3}}}, "ground_state": {"method": "r²SCAN", "program": "our DFT code", "energy_above_hull_meV_per_atom": 21, "magnetic_order": "none"}, "notes_on_the_results": {"notes": ["By Löwdin's projections, Ga1's p orbital along the axis of Vzz holds 0.72 electrons, and the two across it 0.85 each on average; Ga2's p orbital along the axis of Vzz holds 0.72 electrons, and the two across it 0.82 each on average. These counts move charge from anions to cations, so they compare only between sites with like neighbours, and to about 0.03 electron. In our tests an imbalance of under 0.2 electron followed the gradient poorly.", "At Y1, Y2, Ni and Pd, a coarser mesh of k-points may change the gradient by up to a quarter, or by 0.04 × 10²¹ V/m² where it is small.", "Where the asymmetry is near 1, Vzz's sign and axis say little."]}, "run_times": {"this_property": ["Our DFT code, r²SCAN single point with electric field gradients, 2 runs (8 atoms): 25 s (1,350 k-points) and 37 s (2,880 k-points) on 16 vCPUs (AMD EPYC).", "Our DFT code, r²SCAN single point (8 atoms, 600 k-points): 58 s on 4 vCPUs (AMD EPYC).", "Together these used 20 vCPU-minutes."]}}